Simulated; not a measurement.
{"material": "amorphous SiO₂/largely crystalline HfO₂ with an oxide layer of 75% Zr and 25% Ge", "family": "dipole layers between amorphous silica and largely crystalline hafnia", "design": {"dopant": "Zr", "codopant": "Ge", "share": 25}, "added_cations_1e14_per_cm2": {"Ge": 1.81, "Zr": 5.44}, "method": "Learned potentials made this structure. NEP89 quenched the two films, and PET-MAD relaxed them, and then, with every mass set to 25 u, melted the middle of the stack at 5000 K, held it at 3200 K for 4.5 ps, cooled it to 1400 K in 9 ps and then to 100 K, and relaxed it. r²SCAN in our DFT code at 500 eV (PAW, Γ point, dipole correction) then relaxed it for up to 12 steps, towards 0.12 eV/Å. Atoms tagged 0 stayed where the potentials put them, and those tagged 2 moved as one body. The undoped stacks' and crystalline oxides' values were calculated beforehand in our DFT code, with the same PAW files. A threshold shift is the vacuum step of a blank, which is the same stack with a layer of HfO₂, less this stack's.", "check_against_measurements": {"summary": "This method missed its check against measured shifts twice. At first, against the stack with no layer, only three of La, Al, Y, Mg and Sc had the right sign, where four were asked. The blank was brought in after that, and Ti, Ta, Sr and three lanthanides were tried, the last with Y standing in for them in the melt. Differences between layers were then 0.32 V off (root mean square), where 0.25 was allowed and predicting no change gives 0.44. Against the blank, ten of the 11 shifts were too negative, and two of the three measured as positive weren't reproduced. The most negative shift was about twice the largest reported for it, and for the four new elements with negative measured shifts, differences were no better than predicting none. So the check supports a large change's direction, and not its size. Most measured doses are unknown, and two values are inferred from abstracts. The other elements, and the gap, thickness and energy, are unchecked.", "properties": {"threshold shift": {"bar": "missed, with differences between layers 0.32 V off, where 0.25 was allowed and predicting no change gives 0.44, and two of three measured positive shifts not reproduced", "least_change_taken_as_resolved": "0.75 V"}}}, "limits": "There is no silicon channel, gate metal or fixed charge, and the layer was put at the interface by hand. The potentials have no explicit long-range electrostatics. PET-MAD's energies favour large dipoles more than r²SCAN's do, so it probably exaggerates differences between layers. The slab's free faces can set its gap. The melt's height is fixed by an assumed volume for each oxide, which the added thickness mostly repeats.", "zero_of_the_shifts": "The blank only adds HfO₂ to HfO₂, which should shift nothing, yet its vacuum step lies 0.26 ± 0.05 V from that of the stack with no layer, for an unknown cause. So the zero of these shifts is unsure by about that much, and those from the blank were mostly more negative than the measured ones. This layer's mean shift is negative from the blank and positive from the stack with no layer, so the calculation doesn't show which way it moves a threshold.", "cells": 127, "threshold_shift_V": {"mean": -0.097, "standard_error": 0.07}, "added_thickness_angstrom": {"mean": 2.653, "standard_error": 0.025}, "slab_gap_r2SCAN_plus_HSE06_opening_eV": {"mean": 5.049, "standard_error": 0.047}, "energy_per_cation_from_crystalline_oxide_eV": {"mean": 0.347, "standard_error": 0.031}, "single_cells_shifts_V": [0.55, -0.05, 0.58, -0.51, 1.67, 1.43, -0.4, -1.68, -1.65, -0.86, -0.87, -1.9, -1.05, -0.68, -0.48, -0.17, -1.0, -0.91, -1.09, -0.38, 0.79, 0.27, 0.18, 1.47, 0.23, 0.57, -1.73, -0.02, 0.31, 0.13, -1.38, -0.93, 0.23, 1.2, -0.05, 0.25, -0.04, -0.71, -0.24, 0.0, 0.25, -1.33, -1.05, 0.21, 0.29, -0.61, 1.43, 0.47, 0.47, -0.25, 0.47, -0.28, 0.39, 0.78, 0.3, -0.95, 0.0, 0.26, -0.54, 0.31, -0.42, -0.05, 0.03, -0.2, -0.78, 0.91, 0.19, -0.27, 0.01, 0.83, 1.05, 2.84, -0.44, -1.66, 0.27, -0.1, -0.03, -1.05, -0.02, 0.39, 0.6, 0.64, -0.3, -0.83, -0.3, 0.73, 1.41, -0.25, -0.15, 0.5, -0.37, -0.09, 0.8, 0.1, 0.17, -0.9, -0.96, -1.71, -0.64, -0.66, -0.06, 0.6, -0.88, 0.99, -0.78, -0.7, -0.71, 0.59, -0.87, -0.16, -0.43, -0.82, 0.19, 0.5, 0.09, -0.86, -0.93, -0.97, -0.08, 0.67, 0.15, -0.35, 0.09, 0.16, -0.9, 1.06, 1.17], "report": "Means over 127 cells, each ± its standard error. Learned potentials melted, quenched and relaxed them, and r²SCAN relaxed their middles further.\nLeft out: 1 because the gap was under 0.2 eV.\nThreshold shift from the blank: −0.10 ± 0.07 V. Single cells scatter by 0.79 V, with quartiles of −0.71, −0.05 and +0.35 V.\nThat is a dipole of −0.04 ± 0.03 D for each added cation, counted positive where the hafnia's side is positive.\nFrom the stack with no layer, the shift would be +0.17 ± 0.07 V. The check against measurements didn't settle which zero is better.\nFormal ionic charges on the same atoms, with no electronic screening, would give −0.03 ± 0.28 V from the blank.\nIn 4 of the cells, HSE06 at fixed atoms moves the shift by +0.00 ± 0.01 V. That isn't included.\nNo measured shift was compared for Ge.\nNo measured shift was compared for Zr.\nGe: effective coordination number 4.1, with Ge–O bonds of 1.77 Å. Of its oxygens, 27% also bind Si and 46% Hf. Its depths have a standard deviation of 1.6 Å.\nZr: effective coordination number 5.0, with Zr–O bonds of 2.06 Å. Of its oxygens, 32% also bind Si and 57% Hf. Its depths have a standard deviation of 1.8 Å.\nAgainst the stack with no layer, Si–O–Si bridges change by −1.8 ± 0.2 a cell, and oxygens on just one Si by +3.6 ± 0.4. Against the blank, whose HfO₂ itself opens about two bridges, they change by +0.3 ± 0.2 and −0.5 ± 0.4.\nThickness added to the stack with no layer: +2.65 ± 0.02 Å. The melt was held 2.63 Å taller, by an assumed 36.3 Å³ for each added cation with its oxygen, so this thickness mostly repeats an input.\nGap of the whole slab: 5.05 ± 0.05 eV, against 5.09 in the blank. It is r²SCAN's mean of 3.95 eV, plus the 1.10 eV that HSE06 adds in 4 of the cells.\nIn r²SCAN the highest filled state lies 95% on O, with 34% in the two unmelted outer layers. In r²SCAN the lowest empty state lies 41% on O, 27% on Hf, 26% on Zr, with 29% in the two unmelted outer layers. A state's shares are as our DFT code divides it among the atoms, and another division would give other shares.\nEnergy to take in a cation from GeO₂ (space group 136, relaxed in r²SCAN in VASP) and ZrO₂ (space group 14, relaxed in r²SCAN in VASP): +0.35 ± 0.03 eV. It includes what the fast quench leaves in the glass.\nr²SCAN's root mean square force on the melted atoms was 0.17 eV/Å before it relaxed them. The largest force left in a cell has a median of 0.10 eV/Å, and is at most 1.67.", "run_times": ["melt and quench of 2 cells with the learned potential PET-MAD, 64 runs (168 atoms): 2,061 to 4,903 s each on 4 vCPUs (AMD EPYC, Intel Xeon).", "r²SCAN relaxation in our DFT code, 128 runs (168 atoms): 101 to 600 s each on 16 vCPUs (AMD EPYC, Intel Xeon).", "HSE06 single point in our DFT code, 4 runs (168 atoms): 434 to 776 s each on 16 vCPUs (AMD EPYC, Intel Xeon)."]}